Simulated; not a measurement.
{"formula": "Ag2Zr(SeO3)2F2", "space_group": "Cmce", "property": "point defect", "of": {"defect": "Tm on Ag's site", "site": ["Ag", "8d", 0.2204, 0, 0]}, "method": {"name": "r²SCAN supercell at one k-point, searched from several starting structures in PBEsol, corrected for its size, and set against HSE06's band edges, with the 4f electrons of Tm held in the core, as many as Tm³⁺ has", "program": "VASP 6.6.1, with our DFT code for the band edges and the permittivity, and pydefect 0.10.1 for the correction", "known_error": "This sort of defect wasn't checked systematically, but donors' levels deeper than 0.1 eV were 0.4 eV from measured ones on average, and anion vacancies' 0.6 eV; any level at which the 4f shell of Tm gains or loses an electron is missing, and so is any charge that needs one; formation energies were 0.5 eV off for Schottky and Frenkel pairs, nearly all in halides, and a like calculation of neutral oxygen vacancies was 0.8 eV off."}, "notes": ["The remaining notes are on the crystal's structure and ground state.", "r²SCAN puts Cu's and Ag's filled d levels too high, so such a compound's gap is typically 0.8 to 1.5 eV too narrow, and can close."], "caution": "Some of these results are doubtful; see the notes after them.", "values": {"host_band_gap_eV": 3.75, "stable_charges": [2, 0], "further_charges_may_be_stable": true, "transition_levels": [{"charges": "+2/0", "above_valence_band_eV": 2.28, "below_conduction_band_eV": 1.48}], "formation_energy_with_fermi_level_at_valence_band_top_eV": {"+2": -0.64, "+1": 1.9, "0": 3.91}, "formation_energy_with_fermi_level_in_mid_gap_eV": 3.12, "growth_for_these_energies": {"chemical_potentials_from_elements_at_0_K_eV": {"Tm": -9.91, "Ag": -0.04}, "in_equilibrium_with": ["solid ZrF₄ from the Materials Project", "solid Zr(SeO₃)₂ (structure by analogy)", "solid Ag₂Se from the Materials Project", "solid ZrO₂ from the Materials Project", "solid TmZr₃F₁₅ (structure by analogy)"]}, "capture_of_a_carrier": {"charge_before": 0, "captures": "hole", "zero_phonon_line_eV": 2.01, "relaxation_energy_eV": 1.07, "mean_phonon_energy_meV": 53, "huang_rhys_factor": null, "classical_barrier_to_nonradiative_capture_eV": 0.21, "emission_peak_if_radiative_eV": 0.94, "emission_width_at_300_K_eV": 0.64}}, "structure": {"cell": {"a": 7.404, "b": 31.432, "c": 6.29}, "sites": [["Ag", "8d", 0.2204, 0, 0], ["Ag", "8e", 0.25, 0.2328, 0.25], ["Zr", "8e", 0.25, 0.1193, 0.25], ["Se", "8f", 0, 0.0756, 0.6623], ["Se", "8f", 0, 0.182, 0.8721], ["O", "8f", 0, 0.0243, 0.7364], ["O", "8f", 0, 0.2353, 0.9161], ["O", "16g", 0.183, 0.0741, 0.491], ["O", "16g", 0.1823, 0.1685, 0.0259], ["F", "8f", 0, 0.0933, 0.1215], ["F", "8f", 0, 0.1453, 0.3869]], "relaxed_in": "r²SCAN", "starting_structure": "a measured one from the Crystallography Open Database"}, "ground_state": {"method": "r²SCAN", "program": "our DFT code", "energy_above_hull_meV_per_atom": 0, "magnetic_order": "none"}, "notes_on_the_results": {"notes": ["Charges from +2 to 0 were calculated, in a supercell of 104 atoms whose images lie 9.7 Å apart. There, at one mean-value k-point, away from Γ, VASP relaxed 13 defect structures with PBEsol, and then, with r²SCAN, the best at each charge that the defect held. A relaxation stops, often at its first step in the second functional, once it is predicted to gain under 4 meV more in the first or 8 meV in the second, and that gain is counted. One that runs out of steps may have up to 50 meV left. The size correction (after Kumagai and Oba) uses a static permittivity of 8.8 to 10.7 by axis. Of two sites it is on the one that is lowest at a charge of +2, by 0.51 eV in PBEsol. Its other charges were started only there, and on another site its levels may differ.", "Aligned by the mean electrostatic potential, HSE06's valence-band top lies 0.83 eV below r²SCAN's, and its conduction-band bottom 0.44 eV above r²SCAN's, whose gap is 2.48 eV with the supercell's settings. Unless it is said below, a deep level stays put while those edges move, so its depth changes by that edge's shift.", "The level (+2/0) takes more than one electron at once (negative U), and there the charge +1 lies 0.26 eV higher.", "At a charge of +2, it has 6 O at 2.21 to 2.34 Å, where Ag had 6 O at 2.44 to 2.66 Å. At a charge of 0, it has 6 O at 2.02 to 2.43 Å, where Ag had 6 O at 2.44 to 2.66 Å, and one O atom has moved 1.2 Å off its site.", "By these energies the crystal can't form from F₂ and O₂ at 1000 K and 1 bar (−1.09 eV for F and −1.10 eV for O), so the growth that needs the least of those gases is taken, whether or not it is the best. The competing phases have Tm only as trivalent, so a real phase with another valence could raise the defect's least cost.", "At a charge of 0 the defect can capture a hole from the valence-band top, which frees 2.01 eV. The atoms then move, by 6.6 amu^½ Å in mass-weighted distance, and give 1.07 eV to phonons, so the emission peaks at 0.94 eV. Of that relaxation, 0.24 eV is the correction for the cell's size, mostly for the ions' polarisation beyond it. The motion and its forces are only those within the cell. By the forces that set off that motion, the phonons' mean energy is 53 meV, and so the Huang–Rhys factor is 20. That makes the band 0.56 eV wide at half its height in the cold, and 0.64 eV at 300 K. The two states' parabolas cross 0.21 eV up, which is the classical barrier to capture without light. Any error in HSE06's gap passes into these energies. This capture is at the level (+1/0), 2.01 eV above the valence-band top and 1.74 eV below the conduction-band bottom. That isn't among the levels above, since the state at a charge of +1 misses being stable by 0.26 eV where it comes nearest. In that state, with one unpaired electron and 58% of the atoms' spin on one Se, it has 6 O at 2.03 to 2.39 Å, where Ag had 6 O at 2.44 to 2.66 Å, and one O atom has moved 0.7 Å off its site. Stiff modes rule the phonons' mean energy, and far softer ones the atoms' motion, so that Huang–Rhys factor can't be trusted. This isn't the light of a transition within Tm's own d or f shells, which wasn't calculated. The hole is taken from its band's edge, though by this method it first traps itself in this crystal, by 0.61 eV, which would lower the zero-phonon line by as much. In our tests in GaN, this method's emission peaks were 0.15 to 0.9 eV too low.", "At a charge of 0 at least one starting structure didn't settle, or rearranged the whole cell, and is left out. The 4f electrons of Tm are held in the core, so any band edge, level or trapping that they would bring is left out. No run was made at a negative charge, since the search stops where PBEsol shows no level of the defect's own for more electrons, so such a state isn't ruled out.", "With the Fermi level less than 0.32 eV above the valence-band top its energy is below zero, so it would form until it had pushed the Fermi level back.", "Only the nearest neighbours are listed, so longer bonds may be left out. HSE06 often makes so wide a gap too narrow, by a few tenths of an eV or, in the widest, by over 2 eV, so levels may lie further from one edge or both than is given, and one just inside the true gap may be missed. The edges' error also passes into the formation energies of charged states, and of those with a shallow or localised carrier."]}, "run_times": {"this_property": ["Our DFT code, r²SCAN single point (52 atoms, 12 k-points): 22 s on 4 vCPUs (AMD EPYC).", "Our DFT code, HSE06 single point (52 atoms, 12 k-points): 2.9 min on 32 vCPUs (AMD EPYC).", "Our DFT code, r²SCAN single point with band energies (52 atoms, 32 k-points, bands at 4 k-points): 14 s on 16 vCPUs (AMD EPYC).", "Our DFT code, r²SCAN DFPT Γ-point phonons, permittivity and Born charges with their ground state (52 atoms, 32 k-points, further k-points of its own for the field's response): 7.3 min on 16 vCPUs (AMD EPYC).", "pydefect, finite-size charge corrections, 12 runs: 2 to 3 s each on 4 vCPUs (AMD EPYC), summing to 29 s.", "Its runs, timed or not, include those on the perfect crystal, and any on an element, but not those behind its hull of competing phases."]}}